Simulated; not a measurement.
{"formula": "LiBr", "space_group": "Fm-3m", "property": "the gap and the moments in a hybrid functional", "method": {"name": "a hybrid functional, starting from the crystal as relaxed in r²SCAN", "program": "dft", "settings": {"hybrid": "B3LYP"}, "run_in": "B3LYP", "as_run": ["The DFT code calculated the crystal as relaxed in r²SCAN, with no atom moved, in B3LYP, which has 20% exact exchange at every range, with parameters fitted to molecules."], "in_general": "Bands and any moments are made self-consistent in the hybrid from the ground state's magnetic order, with atoms held and without spin–orbit coupling. The less a crystal screens, the more exact exchange it needs. In our tests against 125 nonmagnetic solids' measured gaps, HSE06 was mostly nearer where PBE0 gave under 5 eV, which averaged 0.5 too wide. PBE0 was nearer above. Beyond 6.5 eV both fell short. The DFT code gives the levels and the moments, and our own scripts find the band edges among them."}, "notes": ["The DFT code calculated the crystal as relaxed in r²SCAN, with no atom moved, in B3LYP, which has 20% exact exchange at every range, with parameters fitted to molecules."], "structure": {"cell": {"a": 5.481}, "sites": [["Li", "4a", 0, 0, 0], ["Br", "4b", 0.5, 0.5, 0.5]], "relaxed_in": "r²SCAN", "starting_structure": "a measured one from the Crystallography Open Database"}, "values": {"band_gap_by_B3LYP_in_eV": 6.66}, "notes_on_the_results": {"notes": ["Band gap (B3LYP): 6.66 eV, direct, at Γ. The valence bands are as high at a point near k = (0.13, 0.13, 0), to within 0.01 eV. r²SCAN's own gap is 5.87 eV, and direct. Here k is in the reciprocal axes of the conventional cell."]}, "run_times": {"this_calculation": ["B3LYP single point with band energies (2 atoms, 5×5×5 k-mesh, bands at 2 k-points): 2 s on 16 vCPUs (AMD EPYC)."]}}